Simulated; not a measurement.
{"defect": "a vacancy of O", "place": "3.0 Å into the amorphous GeO₂ from interface 1, Ge(111) under GeO₂", "stack": "GeO₂ on Ge(111)", "series": ["the O vacancy in a stack of GeO₂ on Ge(111), by its depth at interface 1, Ge(111) under GeO₂"], "model": "The clean cell has 187 atoms and is 12.0 × 10.6 Å in the plane. It repeats 16 Å of Ge and 12 Å of amorphous GeO₂, with no vacuum. In the plane the Ge has r²SCAN's lattice constant (a = 5.677 Å). The film is one small, fully bonded network of about 3.7 g/cm³, which stands in for the glass. The channel's atoms with one, two and three bonds to O number 7, 0 and 1 at interface 1, and 7, 0 and 1 at interface 2. The cell is one of 48 networks that were annealed by switching bonds under a model of springs, with four H atoms on chosen sorts of site. The learned potential PET-MAD relaxed the lowest, and r²SCAN chose among eight for a low energy, a clean gap, a small field in the channel and a usual density. The cell was aged until 47 anneals and pushes with PET-MAD proposed nothing that r²SCAN put 0.01 eV lower. r²SCAN then relaxed its atoms and its period. A real interface has many local structures, and this is only one.", "method": "Plane-wave PAW DFT in our DFT code, with waves that fade out about a cutoff of 510 eV and end at 561, the one k-point (¼, ¼, ¼) and 0.01 eV of Gaussian smearing. The meta-GGA r²SCAN and the screened hybrid HSE06 each relaxed all the atoms, at a fixed lattice. The learned potential PET-MAD, which knows no charge, relaxed 46 starts near this site and proposed 12 forms. Rough neutral single points, and then the relaxed states' orbitals, suggested which charges could be stable with the Fermi level between about -1.6 and 1.8 eV on HSE06's scale below. No charge past ±4 was tried, nor past ±2 in a cell that differs from the clean one only by an O atom or an added H. r²SCAN relaxed the likeliest forms, and some that were built by rule, with the charge +2, +1, 0, −1 or −2. In each charge that it held, it also relaxed any new form among the lowest two that another learned potential found from those forms and 32 or more distortions. That search had two rounds, whose starts and forms are counted together, repeats included. The second had more and other distortions, and handed up to twice as many forms to r²SCAN. HSE06 relaxed the lowest of them and further starts, with the charge +2, +1 or 0. Each charge's lowest state was then solved again, in every functional, with a free spin and a search for lower electronic states. A charge counts only if it stays at the defect. Its periodic images are removed by this study's own solution of Komsa and Pasquarello's model, with a Gaussian charge and a fitted dipole between layers of calculated permittivity, lined up at the far atoms. As a check, HSE06 relaxed each state again in a cell of twice the area, without that search. A layer's band edges are calculated apart, in the same functional on a k-mesh, and lined up by the potential at its inner atoms. They are the bulk material's, and lack a thin layer's confinement, though a monolayer's are those of the lone sheet. A crystal's have r²SCAN's shift from spin–orbit coupling, which nothing else has, and a glass's lie in the tails of its bands. No energy has vibrations or temperature.", "known_errors": "Against 10 measured levels of dangling bonds at Si and SiC under SiO₂, HSE06 was 0.58 eV off on average (28% of the gap). That failed our check, as it did no better between like cases than predicting no change. On Si its +1/0 levels were on average 0.31 eV too low (28%), and its 0/−1 levels 0.13 eV too high (12%). On SiC those of a C adatom over a second-layer C, which may not be the measured centre, were 2.01 eV too high (62%). Against 46 measured levels of main-group defects in bulk crystals, placed in the middle of such stacks' channels, HSE06 gave a value for 43, and was 0.13 eV off on average (7% of the gap). That missed our marks, but beat predicting no change between like cases. Against 24 measured levels of transition metals placed likewise, HSE06 was 0.18 eV off on average (13% of the gap). That passed our check. Against 9 measured levels in insulators, which are less surely assigned, HSE06 gave a value for 7, and was 0.54 eV off on average (8% of the insulator's calculated gap), mostly too low. That missed our marks, but beat predicting no change between like cases. Against 36 measured valence offsets at insulators, HSE06 was 0.73 eV off on average (36% of their size), mostly too low. That missed our marks, but beat predicting no change between like cases. HSE06's isotropic hyperfine couplings were a median of 22% from 9 measured ones. That missed our marks, but beat predicting no change between like cases. This stack's HSE06 barrier for holes from Ge into amorphous GeO₂, as a mean over its interfaces, is 0.59 eV (15%) under the median of 3 laboratories' measurements, which span 0.9 eV. A 4×4 k-mesh moved r²SCAN's formation energies of seven defects by up to 0.03 eV (about 1%) in a stack on Si that is 12 Å wide, and a Si vacancy's by 0.18 eV (about 5%) in one of 11 Å. The search for forms had one round unless the method says two, and it can miss a lower one, above all in a glass. After one round, a harder search put some charge over 0.1 eV lower in r²SCAN in 18 of 70 random defects, by 0.55 eV on average (19% of those formation energies) and up to 1.3. After two, a third round did so in 8 of 50 others, by 0.47 eV on average (23% of those formation energies) and up to 1.0. A state with fewer than two unpaired electrons had our DFT code's light search for lower electronic states, and its standard one lowered none of 180 such states. In 139 defects, VASP's r²SCAN levels on the same structures differed by 0.02 eV on average (0.8% of the first layer's HSE06 gap).", "notes": ["A cell of twice the area moves HSE06's energy of charge +2 by +0.20 eV, so the values aren't converged to better than that.", "The defect may have further levels in its own layer's wider gap, since a charge whose orbital lies in the bands of Ge can't be kept on it here.", "At a level outside the gap of Ge, one of the two charges would in time give its carrier to those bands. It stays at the defect here, since this thin cell's gap is wider or its own atoms hold it."], "conventions": "Edges, levels and orbitals count from each functional's own valence edge of Ge, where that layer comes nearest to the defect. A formation energy has the Fermi level there, and exchanges atoms with O₂ molecules. Atoms keep their numbers in the clean stack. The near atoms' places count from the defect's centre, with z across the layers. Each is at its periodic image nearest that, so a bond may cross the cell's edge. An IAO charge is an atom's charge in our DFT code's intrinsic atomic orbitals. A distortion includes any shift of whole layers against each other, which so small a cell can exaggerate.", "the_site_in_the_clean_stack_in_HSE06": {"atoms": [{"atom": "O161", "bonds_angstrom": ["Ge 1.721", "Ge 1.722"], "bond_angles_degrees": [161.0], "iao_charge": -0.86}], "distances_between_its_neighbours_angstrom": [3.4]}, "band_edges_eV": {"HSE06": {"Ge": {"valence": 0.0, "conduction": 0.67}, "amorphous GeO₂": {"valence": -3.39, "conduction": 1.8}}, "HISS": {"Ge": {"valence": 0.0, "conduction": 0.93}, "amorphous GeO₂": {"valence": -3.89, "conduction": 2.39}}, "TASK": {"Ge": {"valence": 0.0, "conduction": 0.73}, "amorphous GeO₂": {"valence": -2.97, "conduction": 2.26}}, "r²SCAN": {"Ge": {"valence": 0.0, "conduction": 0.26}, "amorphous GeO₂": {"valence": -2.72, "conduction": 1.22}}, "G₀W₀ from HSE06, in the bulk crystal, on HSE06's scale, with no like correction to the defect's levels": {"known_error": "G₀W₀'s edges aren't shown to be better than the hybrids'.", "Ge": {"valence": -0.51, "conduction": 0.27}}}, "lowest held charges as the Fermi level rises through the gap of Ge": {"HSE06": ["0"], "HISS": ["0"], "TASK": ["0"], "r²SCAN": ["0"]}, "charge_transition_levels": [{"charges": "+2/+1", "eV": {"HSE06": 0.04, "HISS": 0.22, "TASK": -0.43, "r²SCAN": -0.23}, "against Ge": {"in the gap": ["HSE06", "HISS"], "under the valence edge": ["TASK", "r²SCAN"]}, "in_HSE06": {"both_charges_can_be_the_lowest": false, "note": "The two charges differ in their bonds, so the distortion and any relaxation energy include that rebonding, which may have a barrier.", "from the edges of Ge, eV": {"over_valence": 0.04, "under_conduction": 0.63}, "from the edges of amorphous GeO₂, eV": {"over_valence": 3.42, "under_conduction": 1.76}, "eV in a cell of twice the area": -0.17}}, {"charges": "+2/0", "eV": {"HSE06": -0.89, "HISS": -0.81, "TASK": -1.34, "r²SCAN": -1.08}, "against Ge": {"under the valence edge": ["HSE06", "HISS", "TASK", "r²SCAN"]}, "in_HSE06": {"both_charges_can_be_the_lowest": true, "mass_weighted_distortion_angstrom_root_u": 27.6, "note": "The two charges differ in their bonds, so the distortion and any relaxation energy include that rebonding, which may have a barrier.", "from the edges of Ge, eV": {"over_valence": -0.89, "under_conduction": 1.56}, "from the edges of amorphous GeO₂, eV": {"over_valence": 2.49, "under_conduction": 2.69}, "eV in a cell of twice the area": -0.99}}, {"charges": "+1/0", "eV": {"HSE06": -1.82, "HISS": -1.83, "TASK": -2.25, "r²SCAN": -1.93}, "against Ge": {"under the valence edge": ["HSE06", "HISS", "TASK", "r²SCAN"]}, "in_HSE06": {"both_charges_can_be_the_lowest": false, "mass_weighted_distortion_angstrom_root_u": 20.6, "note": "The two charges differ in their bonds, so the distortion and any relaxation energy include that rebonding, which may have a barrier.", "from the edges of Ge, eV": {"over_valence": -1.82, "under_conduction": 2.49}, "from the edges of amorphous GeO₂, eV": {"over_valence": 1.56, "under_conduction": 3.62}, "eV in a cell of twice the area": -1.81}}], "U = E(q+1) + E(q−1) − 2E(q), in eV, by q": {"+1": {"HSE06": -1.86, "HISS": -2.05, "TASK": -1.82, "r²SCAN": -1.7}}, "charge_states": [{"charge": "+2", "formation_energy_eV": {"HSE06": 4.81, "HISS": 5.04, "r²SCAN": 5.27}, "in_HSE06": {"net_spin_moment_mu_B": 0, "atoms": [{"atom": "Ge124", "bonds_angstrom": {"O126": 1.694, "O182": 1.707, "O139": 1.72, "O173": 1.931}, "bond_angles_degrees": [101.1, 104.2, 111.4, 111.8, 112.7, 114.4], "iao_charge": 1.67, "iao_charge_in_the_clean_stack": 1.68}, {"atom": "Ge105", "bonds_angstrom": {"O157": 1.706, "O166": 1.711, "O140": 1.751, "O129": 1.854}, "bond_angles_degrees": [86.0, 108.5, 110.7, 115.4, 116.8, 118.0], "iao_charge": 1.64, "iao_charge_in_the_clean_stack": 1.68}], "distances_across_the_defect_angstrom": {"Ge124–Ge105": 5.52}, "new_bonds_angstrom": {"Ge105–O129": 1.85, "Ge124–O173": 1.93}, "largest_move_of_a_host_atom_angstrom": {"within 5 Å": 1.21, "beyond": 1.11}, "included_correction_for_periodic_images_eV": 0.29, "near_atoms_angstrom": {"O140": [2.22, 0.81, -0.09], "O157": [0.3, 0.87, -2.35], "Ge105": [1.55, 1.64, -1.48], "O182": [-1.78, -2.02, 0.87], "O126": [-2.36, 0.67, 1.56], "Ge124": [-1.83, -0.84, 2.11], "O128": [1.91, -2.28, 0.61], "O139": [-0.38, -0.72, 3.03], "Ge114": [-1.79, -2.61, -0.78], "O168": [-2.09, -1.57, -2.16], "O145": [-0.22, -3.31, -1.03], "Ge110": [1.49, -3.08, -0.88], "O178": [2.07, -2.08, -2.17], "O132": [-2.91, 2.15, -0.59], "O166": [1.13, 3.28, -1.27], "Ge115": [-3.69, 1.04, 0.49], "O129": [3.25, 1.48, -2.22], "Ge83": [-0.03, 1.24, -4.11], "O173": [-3.1, -1.32, 3.48]}}, "change of HSE06's formation energy in a cell of twice the area, eV": 0.2, "higher_forms_without_the_electronic_search": {"r²SCAN": [{"eV_higher": 0.84, "net_spin_moment_mu_B": 0, "new_bonds_angstrom": {"Ge105–O129": 1.91}}]}}, {"charge": "+1", "formation_energy_eV": {"HSE06": 4.84, "HISS": 5.26, "r²SCAN": 5.04}, "in_HSE06": {"net_spin_moment_mu_B": 1, "atoms": [{"atom": "Ge124", "bonds_angstrom": {"O126": 1.759, "O182": 1.767, "O139": 1.775}, "bond_angles_degrees": [102.9, 103.6, 109.0], "iao_charge": 1.25, "iao_charge_in_the_clean_stack": 1.68}, {"atom": "Ge105", "bonds_angstrom": {"O157": 1.706, "O166": 1.71, "O140": 1.748, "O129": 1.915}, "bond_angles_degrees": [84.4, 105.3, 109.8, 117.0, 117.1, 122.4], "iao_charge": 1.64, "iao_charge_in_the_clean_stack": 1.68}], "distances_across_the_defect_angstrom": {"Ge124–Ge105": 5.36}, "new_bonds_angstrom": {"Ge105–O129": 1.92}, "largest_move_of_a_host_atom_angstrom": {"within 5 Å": 0.99, "beyond": 0.61}, "hirshfeld_spins": {"Ge124": 0.5, "O139": 0.13, "O182": 0.11, "O126": 0.09}, "hyperfine_couplings_MHz": [{"atom": "Ge124", "isotope": "Ge-73", "isotropic": -564.1, "principal_values": [-607.4, -542.8, -542.1]}, {"atom": "O182", "isotope": "O-17", "isotropic": -44.2, "principal_values": [-84.5, -24.7, -23.3]}, {"atom": "O139", "isotope": "O-17", "isotropic": -30.1, "principal_values": [-78.5, -6.4, -5.4]}, {"atom": "O126", "isotope": "O-17", "isotropic": -31.0, "principal_values": [-64.3, -14.7, -13.9]}], "localised_orbitals": [{"eV": -1.51, "spin": "up", "filling": 1.0, "share_on_the_near_atoms": 0.66, "largest_shares": {"Ge124": 0.36, "O139": 0.11, "O182": 0.1, "O126": 0.08}}, {"eV": 0.91, "spin": "down", "filling": 0.0, "share_on_the_near_atoms": 0.62, "largest_shares": {"Ge124": 0.35, "O139": 0.09, "O182": 0.08, "O126": 0.07}}], "included_correction_for_periodic_images_eV": 0.08, "near_atoms_angstrom": {"O182": [-1.08, -1.5, 0.17], "O140": [2.45, 0.87, -0.15], "O157": [0.54, 0.64, -2.49], "Ge105": [1.58, 1.56, -1.51], "Ge124": [-1.62, -1.16, 1.82], "O126": [-2.32, 0.45, 1.7], "O139": [-0.21, -0.9, 2.86], "Ge114": [-1.55, -2.53, -1.12], "O128": [1.8, -2.55, 0.58], "O166": [0.76, 3.03, -1.23], "O168": [-2.09, -1.59, -2.47], "O132": [-2.92, 2.13, -0.38], "Ge110": [1.57, -3.18, -1.03], "O145": [-0.08, -3.37, -1.57], "Ge115": [-3.62, 0.93, 0.67], "O178": [2.3, -2.13, -2.21], "Ge83": [0.05, 1.17, -4.18], "O129": [3.32, 1.67, -2.32]}}, "change of HSE06's formation energy in a cell of twice the area, eV": -0.01, "higher_forms_without_the_electronic_search": {"r²SCAN": [{"eV_higher": 0.06, "net_spin_moment_mu_B": 1, "new_bonds_angstrom": {"Ge105–O129": 1.91}}]}}, {"charge": "0", "formation_energy_eV": {"HSE06": 3.02, "HISS": 3.42, "r²SCAN": 3.11}, "in_HSE06": {"net_spin_moment_mu_B": 0, "atoms": [{"atom": "Ge124", "bonds_angstrom": {"O139": 1.749, "O182": 1.755, "O126": 1.761, "Ge105": 2.552}, "bond_angles_degrees": [101.8, 103.9, 107.5, 112.9, 113.9, 115.5], "iao_charge": 1.28, "iao_charge_in_the_clean_stack": 1.68}, {"atom": "Ge105", "bonds_angstrom": {"O157": 1.756, "O166": 1.757, "O140": 1.76, "Ge124": 2.552}, "bond_angles_degrees": [100.0, 108.9, 109.3, 109.7, 112.8, 116.0], "iao_charge": 1.26, "iao_charge_in_the_clean_stack": 1.68}], "distances_across_the_defect_angstrom": {"Ge124–Ge105": 2.55}, "new_bonds_angstrom": {"Ge105–Ge124": 2.55}, "largest_move_of_a_host_atom_angstrom": {"within 5 Å": 0.57, "beyond": 0.29}, "included_correction_for_periodic_images_eV": 0.0, "near_atoms_angstrom": {"Ge124": [-0.68, -0.29, 1.06], "Ge105": [0.73, 1.06, -0.59], "O182": [-1.26, -1.8, 0.39], "O157": [0.39, 0.49, -2.22], "O140": [2.43, 0.92, -0.16], "O139": [0.14, -0.65, 2.56], "O126": [-2.18, 0.47, 1.57], "O166": [0.3, 2.76, -0.77], "O128": [1.78, -2.61, 0.54], "Ge114": [-1.57, -2.63, -1.09], "O132": [-2.87, 2.06, -0.51], "O168": [-2.13, -1.64, -2.4], "O145": [-0.04, -3.32, -1.63], "Ge115": [-3.56, 0.89, 0.6], "Ge110": [1.6, -3.3, -1.05], "O178": [2.43, -2.32, -2.22], "Ge83": [0.11, 1.11, -3.89]}}, "change of HSE06's formation energy in a cell of twice the area, eV": 0.01, "higher_forms_without_the_electronic_search": {"r²SCAN": [{"eV_higher": 1.61, "net_spin_moment_mu_B": 0, "new_bonds_angstrom": {"Ge105–O129": 1.92, "Ge111–Ge124": 2.56}}]}}], "to_add_to_HSE06's_formation_energies_eV": {"with O from amorphous GeO₂ that is in equilibrium with the element Ge": -2.42}, "charges_tried_and_not_held": {"r²SCAN": {"−1": "an electron lay in the stack's own empty states, wholly or in part", "−2": "an electron lay in the stack's own empty states, wholly or in part"}}, "agreement_of_the_functionals": {"formation_energies_of_one_sign": "3 of 3"}, "run_times": ["r²SCAN relaxation in our DFT code, 11 runs (186 to 187 atoms): 116 to 446 s each on 16 vCPUs (AMD EPYC, Intel Xeon, Intel Xeon 6975P-C).", "search of the defect's forms with the learned potential PET-MAD, 2 runs (186 atoms): 201 to 239 s each on 16 vCPUs (AMD EPYC).", "r²SCAN single point with a search for lower states in our DFT code (187 atoms): 158 s on 16 vCPUs (AMD EPYC).", "r²SCAN rough single points on the proposed forms in our DFT code, 2 runs (186 atoms): 113 to 251 s each on 16 vCPUs (AMD EPYC 9755, Intel Xeon).", "relaxations with a learned potential, and not DFT, 6 runs (186 atoms): 5 to 9 s each on one shared H100.", "r²SCAN single point with a search for lower states in our DFT code, 4 runs (186 atoms): 12 to 21 s each on one H100.", "r²SCAN relaxation in our DFT code, 9 runs (186 to 187 atoms): 13 to 27 s each on one H100.", "HSE06 relaxation in our DFT code (187 atoms): 456 s on 16 vCPUs (AMD EPYC).", "HSE06 single point with a search for lower states in our DFT code, 4 runs (186 to 187 atoms): 40 to 59 s each on one H100.", "HSE06 relaxation in our DFT code, 6 runs (186 to 373 atoms): 17 to 103 s each on one H100.", "HISS single point with a search for lower states in our DFT code, 3 runs (186 atoms): 55 to 73 s each on one H100.", "HISS single point with a search for lower states in our DFT code (187 atoms): 71 s on one H200.", "TASK single point with a search for lower states in our DFT code, 3 runs (186 atoms): 13 to 23 s each on one H100.", "TASK single point with a search for lower states in our DFT code (187 atoms): 157 s on 16 vCPUs (AMD EPYC).", "HSE06 relaxation in our DFT code (374 atoms): 2,540 s on 60 vCPUs (Intel Xeon)."]}